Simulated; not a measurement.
{"formula": "Ba3LaLuS6", "space_group": "R-3c", "property": "refractive index and optical absorption", "method": {"name": "r²SCAN+rVV10 by independent particles, moved to HSE06's gap, without excitons, local fields, phonons or spin–orbit coupling", "program": "dft", "known_error": "In our tests on 54 crystals with direct gaps over 1.2 eV, it missed the refractive index measured below the gap by 3% on average, while Abbe numbers were about a quarter too high, and absorption near the edge was often only half the measured."}, "notes": ["r²SCAN+rVV10 misplaces the f levels of La, so the transitions from or to them are unreliable.", "The onsets share the error of HSE06's gap. In our tests on 150 semiconductors to which it gave 1 to 4 eV, HSE06 missed the measured gap by 0.3 eV on average, and was up to about 1 eV too narrow in ionic ones.", "Coordinates of k are in the reciprocal axes of the conventional cell.", "The remaining notes are on the crystal's structure and ground state.", "The gap in r²SCAN+rVV10 is typically 20 to 30% too narrow, by our tests."], "caution": "Some of these results are doubtful; see the notes after them.", "structure": {"cell": {"a": 12.167, "c": 14.348}, "sites": [["Ba", "18e", 0.3753, 0, 0.25], ["La", "6a", 0, 0, 0.25], ["Lu", "6b", 0, 0, 0], ["S", "36f", 0.0243, 0.185, 0.3874]], "relaxed_in": "r²SCAN+rVV10", "starting_structure": "a guess, made by putting other elements into another crystal's structure, and relaxing or resizing it with learned potentials"}, "values": {"refractive_index_at_long_wavelengths": 2.29, "electronic_permittivity": 5.27, "refractive_index_at_589_nm": 2.42, "refractive_index_at_589_nm_by_polarisation": {"across c": 2.37, "along c": 2.5}, "birefringence_at_long_wavelengths": 0.092, "birefringence_at_589_nm": 0.126, "abbe_number": 13, "onset_of_direct_absorption_at_1_per_μm_eV": 3.19, "onset_above_band_gap_eV": 0.04, "onset_of_direct_absorption_at_10_per_μm_eV": 3.34, "direct_absorption_at_589_nm_per_μm": 0, "efficiency_of_an_ideal_solar_cell_0.5_μm_thick_by_direct_absorption_percent": 2.8}, "ground_state": {"method": "r²SCAN+rVV10", "program": "dft", "energy_above_hull_meV_per_atom": 0, "magnetic_order": "none"}, "notes_on_the_results": {"notes": ["Every transition is moved up by 0.58 eV, which makes the least direct gap 3.19 eV, as in HSE06. The band gap in HSE06 is 3.15 eV, and without phonons nothing is absorbed between the two.", "The transition across r²SCAN+rVV10's least direct gap, at a point near k = (0.28, 0.28, 0), is weak: its Kane energy 2|p|²/m is 0.31 eV, as a mean over polarisations (0.25 across c and 0.41 along c). The first transition at that point whose mean Kane energy is 1 eV or more lies 1.40 eV higher.", "Up to 10 eV, the mean ε₂, smoothed by 0.1 eV, has peaks of 2.2 at 3.7 eV and 8.1 at 7.1 eV.", "Sunlight (AM1.5G) offers 1.2 mA/cm² above the band gap of 3.15 eV, of which a film 500 nm thick on a mirror, with no reflection at its front, absorbs 1.1. With only the radiative loss of a perfect absorber with that gap, a film's efficiency would be 2.8%.", "Spin–orbit coupling, which is left out, narrows the band gap by 0.06 eV, and may move the onsets by as much."]}, "run_times": {"this_property": ["HSE06 single point with band energies (22 atoms, 3×3×3 k-mesh, bands at 4 k-points): 59 s on 16 vCPUs (AMD EPYC).", "r²SCAN+rVV10 single point with independent-particle optics (22 atoms, 32 k-points, 275 bands, k·p interpolation between the k-points): 2.4 min on 4 vCPUs (Intel Xeon).", "r²SCAN+rVV10 single point with independent-particle optics (22 atoms, 32 k-points, 1 k-point for the optics, 111 empty bands): 31 s on 4 vCPUs (AMD EPYC).", "Together these used 27 vCPU-minutes."]}}